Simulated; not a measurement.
{"film": "amorphous In–Ga–Zn oxide (In:Ga:Zn = 10:1:1)", "defect": "one N in place of an O", "series": "N atoms in place of O in amorphous In–Ga–Zn oxide (In:Ga:Zn = 10:1:1), from site to site", "method": "Plane-wave PAW DFT in our DFT code, at the one k-point (¼, ¼, ¼) and at the film's own fixed lattice. r²SCAN found the structures, with the middle of a smooth cutoff at 330 eV in the searches and then at 540 eV. HSE06, DD-PBE0 and HISS are single points at those structures, at 510 eV. DD-PBE0 has 1/ε∞ = 0.25 of exact exchange, by the film's calculated ε∞, and HISS is a double range-separated hybrid. An even number of electrons was relaxed without spin, and then tested for a lower magnetic state in r²SCAN, but not in the hybrids. \"HSE06, relaxed\" is no single point, but has each structure converged again in HSE06. At each charge DFT relaxed starting structures about the site. Where a first round of those gave a form of the wanted sort, with an even number of electrons, a learned potential proposed more. The lowest form of that sort was taken, which needn't be the lowest in the cell. Where hops were searched, it then settled, step by step, into any lower minimum that it reaches with its charge kept, either over less than 0.2 eV or, if that minimum is no hop away, by a way no higher than its lowest hop. The film wasn't annealed about it. At −1 it's the ion N³⁻ at the chosen O's site, or within 2.5 Å of it. At 0 that N has one hole, and at +1 it's bonded to a neighbouring O, wherever the two then lie. A lone N with two holes, or one that is bonded to several O, wasn't searched. A single hole counts as trapped if two atoms have at least 0.45 of its spin in r²SCAN, by Hirshfeld's moments. r²SCAN tends to spread a hole, and to distort the film too little about it. It may find none where a hybrid would, and the hybrids' single points may bind one too weakly. That, or a missed form, would make the correlation energy U too low. A formation energy has the Fermi level at the same method's conduction edge, counts N from ½N₂ and O from ½O₂ at rest, and has Kumagai and Oba's correction for a charge's images. A level (q/q′) is the Fermi level at which those charges' lowest forms tie. Unless they say otherwise, levels are counted from the same method's conduction edge in the perfect cell, with its atoms at rest, so a positive one is in the band. The valence edge is that cell's highest filled level, and a level under it means that the holes would rather be in the band. Two charges' forms may lie at different places, and what is calculated from both then includes the energy of that move. The edges are from a 2×2×2 mesh through Γ. Electrons that spread over more than a quarter of the atoms are the band's, and give no value. Atoms' charges and spins, lengths and harmonic wavenumbers are r²SCAN's, the last with all but the defect's own atoms held. A free energy adds the ideal gases, those atoms' modes and an O₂'s spin states, less the chosen O's three modes for each O of the film that those atoms include or replace, and no other change in the film's vibrations or edges. To see whether the glass itself had relaxed, each of r²SCAN's forms was undone and relaxed, which can miss a gain. A form one hop away wasn't, and may include one. It's the end of a hop that was recorded, and others may end lower. In, Ga and Zn count as bonded to O, F or N within 2.65, 2.35 and 2.5 Å, and to Cl within 0.35 more. Two anions are bonded within 2.1 Å, or 2.3 with Cl. A metal's count of O leaves out an added O₂. Its bond to O is broken or made if it passes that length by 0.15 Å on both sides. Coordinates are in Å from the middle of the defect's anions, or from the O that has most of a lone hole, as are a form's distances to the chosen site and to other forms. The film's change leaves out any atom that is added or taken out, with its bonds.", "film's_making": "The film is modelled by 7 cubic, periodic and stoichiometric cells of 177 atoms, with no surface and no hydrogen of their own. A learned potential cooled each from a melt, at 30 K/ps from 1,900 to 700 K, at no pressure. Most compositions were cooled more slowly, but those like this one then tend to crystallise. 1 more of this film's cells was dropped for beginning to crystallise. r²SCAN relaxed the cells to zero pressure, though a cube keeps a shear stress of about 1 GPa, and aged them: it put a vacancy (neutral, and +2) or a proton at each O, or a hydride beside each metal atom, relaxed, undid that and relaxed again, and kept any form that was over 0.04 eV lower with no O–O or metal–metal bond. A wider search can still find lower ones. A sputtered or ALD film isn't made so, and its structure may differ.", "known_errors": "At 30 sites of ten such defects in three compositions, r²SCAN's search was repeated with up to twice the starts and other random shakes. Of their 55 forms, 51 kept their energy within 0.05 eV. The other four differed by 0.3 to 0.5 eV (20 to 35% of r²SCAN's mean gap), two each way, so a search can miss a lower form. In cells four times as large, relaxed again in r²SCAN at the lower cutoff and with no new search, 55 formation energies moved by 0.13 eV, and 39 levels by 0.12 (root mean squares; both about 9% of that gap). Those of charged added O, of two holes and of two trapped electrons moved by up to 0.5. At the same structures, 16 r²SCAN levels differed in VASP by 0.04 eV, and 47 formation energies by 0.08 (root mean squares; 3 and 6% of that gap). From each method's conduction edge, 27 two-electron levels of added O, and of N, F or Cl in an O's place, lay on average 0.60 eV higher in r²SCAN than in the RPA with G₀W₀'s edge, and 0.42 higher in HSE06 (20 and 14% of G₀W₀'s gap). DD-PBE0's and HISS's differed from the RPA's by 2 and 4% of it (root mean squares).", "lab_check": "No energy or level of this defect in an amorphous film was compared with a measurement, so those and their trends with composition are unchecked. In crystals, the enthalpies of making Zn₃N₂, GaN and InN from their metals' oxides and N₂, with O₂ given off, were compared with measured ones, at 298 K and with r²SCAN's harmonic modes. HSE06's were 8% too low (0.39 eV for each N; a root mean square), which misses our bar of 0.2 eV, DD-PBE0's 8%, r²SCAN's 6% and HISS's 3%. HSE06's changes between metals were off by 22% of the measured changes, within our bar of 50%. In crystalline ZnO, the (0/−1) level's depth under the conduction edge was compared with a measured optical threshold. HSE06's was 45% too shallow (0.95 eV), which misses our bar of 0.3 eV, r²SCAN's 72%, DD-PBE0's 30% and HISS's 27%, though a threshold can overstate a level's depth. There HSE06 puts most of the neutral form's hole on N, as is observed. The level's change between oxides is unchecked. HSE06's gap of amorphous InGaZnO₄ is 21% under measured ones, and DD-PBE0's and HISS's are 8 to 9% over.", "cell": {"atoms": "In60 Ga6 Zn6 O105", "side_Å": 13.31, "film's_density_g/cm³": 6.57}, "site": "cell 2, site 94 (In3), an O that was chosen at random, apart from its cell's others", "that_O_in_the_perfect_film": {"its_metals_(and_how_many_O_each_has)": "In at 2.07 Å (5 O), In at 2.10 Å (6 O), In at 2.16 Å (6 O)", "Bader_charge_e": -1.28, "electron's_potential_energy_over_the_mean_at_O_eV": 0.43, "atoms_within_3.5_Å_of_it_xyz": "O 0.00 0.00 0.00; In 0.52 1.86 -0.73; In 0.11 -1.64 -1.31; In 0.40 -0.99 1.88; O 0.07 -2.87 0.55; O 2.46 -0.81 1.51; O -0.54 -0.39 -2.97; O 2.66 1.57 -0.76; O 0.20 3.02 1.00; O 2.26 -1.73 -1.49; O -2.16 -2.13 -1.31; O -1.67 -1.64 2.37; O -1.45 2.61 -1.60; In 3.45 -0.37 -0.29"}, "cell's_gap_eV": {"r²SCAN": 1.1, "HSE06": 2.11, "DD-PBE0": 2.8, "HISS": 3.0, "HSE06, relaxed": 2.17}, "calculated_static_permittivity_in_the_correction": 14.6, "charges": [{"charge": "+1", "starting_structures": "33", "it_is": "N bonded to an O", "bonds": ["O–N at 1.566 Å"], "its_anions": [{"atom": "O", "its_metals_(and_how_many_O_each_has)": "In at 2.13 Å (6 O), In at 2.20 Å (5 O)", "Bader_charge_e": -0.91}, {"atom": "N", "its_metals_(and_how_many_O_each_has)": "In at 2.15 Å (5 O), In at 2.16 Å (4 O), In at 2.20 Å (5 O)", "Bader_charge_e": -0.89}], "from_the_chosen_site_Å": 1.31, "film's_change": {"furthest_move": "O by 0.99 Å", "move_over_0.5_Å": "1 O", "bonds_broken": "1 In–O"}, "atoms_within_3.5_Å_xyz": "O 0.68 -0.17 0.35; N -0.68 0.17 -0.35; In -1.07 -0.81 1.52; In -1.00 -1.48 -1.76; In -0.56 2.12 -1.25; In 2.31 -0.14 -1.02; O 1.60 1.84 -1.42; O 1.12 -1.59 -2.11; O -1.19 -2.69 0.12; O -0.89 0.65 3.02; O 1.61 2.02 2.05; O -0.95 3.25 0.50", "its_own_atoms'_wavenumbers_cm⁻¹": [726, 609, 482, 446, 245, 208], "highest_filled_Kohn–Sham_level,_where_it's_over_the_valence_edge_and_lies_at_the_defect,_from_the_conduction_edge_eV": {"r²SCAN": -0.67, "HSE06": -1.57, "DD-PBE0": -2.26, "HISS": -2.44, "HSE06, relaxed": -1.51}, "formation_energy_eV": {"r²SCAN": 5.2, "HSE06": 5.22, "DD-PBE0": 5.54, "HISS": 5.83, "HSE06, relaxed": 5.24}, "of_which_the_images'_correction_in_r²SCAN_eV": 0.1, "to_add_for_a_free_energy_eV": {"against": "1 bar of N₂ and 0.2 bar of O₂"}}, {"charge": "0", "starting_structures": "6, of which 1 shared their charge with a band, or had no bond to hold it", "its_anions": [{"atom": "N", "its_metals_(and_how_many_O_each_has)": "In at 2.12 Å (4 O), In at 2.16 Å (5 O), In at 2.19 Å (5 O)", "Bader_charge_e": -1.1, "spin": 0.84}], "atoms_with_at_least_0.1_of_the_hole's_spin": [{"atom": "N", "its_metals_(and_how_many_O_each_has)": "In at 2.12 Å (4 O), In at 2.16 Å (5 O), In at 2.19 Å (5 O)", "Bader_charge_e": -1.1, "spin": 0.84, "is_the_defect's_own_atom": true}], "from_the_chosen_site_Å": 0.07, "film's_change": {"furthest_move": "In by 0.10 Å"}, "atoms_within_3.5_Å_xyz": "N 0.00 0.00 0.00; In 0.49 1.92 -0.75; In 0.05 -1.69 -1.34; In 0.32 -1.04 1.90; O 2.39 -0.84 1.47; O -0.01 -2.94 0.55; O -0.65 -0.47 -3.03; O 2.63 1.55 -0.80; O 2.21 -1.77 -1.52; O 0.15 3.06 1.00; O -2.23 -2.17 -1.32; O -1.75 -1.68 2.37; O -1.52 2.61 -1.64; In 3.40 -0.40 -0.33", "formation_energy_eV": {"r²SCAN": 4.46, "HSE06": 4.47, "DD-PBE0": 4.48, "HISS": 4.52, "HSE06, relaxed": 4.47}}, {"charge": "−1", "starting_structures": "25", "it_is": "a nitride ion", "its_anions": [{"atom": "N", "its_metals_(and_how_many_O_each_has)": "In at 2.05 Å (4 O), In at 2.09 Å (5 O), In at 2.12 Å (5 O)", "Bader_charge_e": -1.46}], "from_the_chosen_site_Å": 0.15, "film's_change": {"furthest_move": "Zn by 0.32 Å"}, "atoms_within_3.5_Å_xyz": "N 0.00 0.00 0.00; In 0.67 1.81 -0.71; In 0.27 -1.59 -1.32; In 0.55 -0.95 1.82; O 0.20 -2.95 0.55; O -0.46 -0.45 -3.08; O 2.67 -0.85 1.50; O -2.05 -2.15 -1.35; O 0.39 3.09 0.99; O -1.54 -1.65 2.38; O 2.45 -1.74 -1.52; O -1.33 2.64 -1.64; O 2.89 1.59 -0.78", "its_own_atoms'_wavenumbers_cm⁻¹": [674, 544, 270], "highest_filled_Kohn–Sham_level,_where_it's_over_the_valence_edge_and_lies_at_the_defect,_from_the_conduction_edge_eV": {"r²SCAN": 0.3, "HSE06": -0.36, "DD-PBE0": -1.03, "HISS": -1.03, "HSE06, relaxed": -0.47}, "formation_energy_eV": {"r²SCAN": 5.05, "HSE06": 4.89, "DD-PBE0": 4.6, "HISS": 4.75, "HSE06, relaxed": 4.84}, "of_which_the_images'_correction_in_r²SCAN_eV": 0.1, "to_add_for_a_free_energy_eV": {"against": "1 bar of N₂ and 0.2 bar of O₂", "100 °C": -0.06}}], "between_the_charges'_forms_in_r²SCAN_Å": {"+1 and 0": 1.3, "+1 and −1": 1.4, "0 and −1": 0.2}, "levels_from_the_conduction_edge_eV": {"(+1/−1)": {"r²SCAN": -0.07, "HSE06": -0.17, "DD-PBE0": -0.47, "HISS": -0.54, "HSE06, relaxed": -0.2}, "(+1/0)": {"r²SCAN": -0.74, "HSE06": -0.75, "DD-PBE0": -1.06, "HISS": -1.31, "HSE06, relaxed": -0.77}, "(0/−1)": {"r²SCAN": 0.59, "HSE06": 0.41, "DD-PBE0": 0.12, "HISS": 0.23, "HSE06, relaxed": 0.36}}, "those_levels_over_the_valence_edge_eV": {"(+1/−1)": {"r²SCAN": 1.02, "HSE06": 1.94, "DD-PBE0": 2.33, "HISS": 2.46, "HSE06, relaxed": 1.97}, "(+1/0)": {"r²SCAN": 0.36, "HSE06": 1.36, "DD-PBE0": 1.73, "HISS": 1.69, "HSE06, relaxed": 1.41}, "(0/−1)": {"r²SCAN": 1.69, "HSE06": 2.52, "DD-PBE0": 2.92, "HISS": 3.22, "HSE06, relaxed": 2.54}}, "correlation_energy_U,_the_second_electron's_level_less_the_first's_eV": {"r²SCAN": 1.33, "HSE06": 1.16, "DD-PBE0": 1.19, "HISS": 1.53, "HSE06, relaxed": 1.13}, "stablest_of_these_charges_at_the_conduction_edge,_before_any_hop": {"r²SCAN": "0", "HSE06": "0", "DD-PBE0": "0", "HISS": "0", "HSE06, relaxed": "0"}, "those_methods_agree_on_it": true, "formation_energy_of_this_site's_bare_vacancy,_before_any_settling_elsewhere,_by_charge_eV": {"+2": {"r²SCAN": 2.51, "HSE06": 2.62, "DD-PBE0": 3.24, "HISS": 3.68}, "0": {"r²SCAN": 3.48, "HSE06": 3.28, "DD-PBE0": 3.31, "HISS": 3.75, "HSE06, relaxed": 3.28}}, "energy_of_filling_it_from_½N₂,_with_electrons_at_the_conduction_edge_eV": {"from charge 0 to −1": {"r²SCAN": 1.57, "HSE06": 1.6, "DD-PBE0": 1.29, "HISS": 1.0, "HSE06, relaxed": 1.56}, "from charge +2 to −1": {"r²SCAN": 2.54, "HSE06": 2.27, "DD-PBE0": 1.37, "HISS": 1.07}}, "notes": ["At charge −1, in r²SCAN, the highest filled level lies over the conduction edge or within 0.3 eV of it, so in a larger cell the band may take its electrons."], "note_on_the_runs": "A run of rough relaxations has up to four, with the time of all and the steps of the longest.", "run_times": ["rough r²SCAN relaxations of a search, in our DFT code, 25 runs (177 atoms): 70 to 1,566 s each on 4 vCPUs (AMD EPYC, Intel Xeon).", "relaxations with a learned potential, and not DFT, 2 runs (177 atoms): 6 to 8 s each on one shared H100.", "r²SCAN relaxation and single point, in our DFT code, 4 runs (177 atoms): 248 to 354 s each on 8 vCPUs (AMD EPYC, Intel Xeon).", "single points in HSE06, DD-PBE0, HISS, with the search for lower states, in our DFT code, 3 runs (177 atoms): 45 to 98 s each on one H100.", "HSE06 relaxation and single point, in our DFT code, 3 runs (177 atoms): 27 to 51 s each on one H100.", "r²SCAN force constants by finite differences, in our DFT code, 3 runs (177 atoms): 234 to 582 s each on 8 vCPUs (AMD EPYC).", "the molecule N₂ in each method, with its modes, in our DFT code (2 atoms): 176 s on 8 vCPUs (AMD EPYC 9755).", "the molecule O₂ in each method, in our DFT code (2 atoms): 82 s on one H200.", "rough r²SCAN relaxations of a search, in our DFT code (177 atoms): 32 s on 8 vCPUs (AMD EPYC).", "single points in HSE06, DD-PBE0, HISS, with the search for lower states, in our DFT code (177 atoms): 40 s on one H200.", "HSE06 relaxation and single point, in our DFT code (177 atoms): 27 s on one H200.", "single points in r²SCAN, HSE06, DD-PBE0, HISS, with the search for lower states, in our DFT code (177 atoms): 156 s on one H200.", "single points in HSE06, with the search for lower states, in our DFT code (177 atoms): 43 s on one H200."]}